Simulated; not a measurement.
{"formula": "RbCeCdS3", "space_group": "Cmcm", "property": "magnetic ground state among collinear orders", "method": {"name": "r²SCAN+rVV10", "program": "dft", "known_error": "On compounds of Ce, Yb and the actinides in our tests, it told rightly whether a magnet has a net moment or is an antiferromagnet in 29 of 41, and gave moments to 30 of 43 that have no magnetic order. Its competing phases and elements may have used any of our builds. Put on one zero, their energies agreed within 0.13 meV per atom in nine of ten, but about one magnetic run in fifty ended in another state."}, "notes": ["The moments are spins alone, and a site's is that within a sphere whose radius is about 0.4 of its atom's shortest bond.", "r²SCAN leaves the 4f electron of trivalent Ce at the Fermi level, which can make an insulator a metal. A partly filled 4f shell has several states in r²SCAN, and a calculation can end in one that is up to 0.1 eV per atom above the lowest.", "The moment on Ce is the spin alone, without the orbital moment, which opposes the spin and is usually larger."], "caution": "Some of these results are doubtful; see the notes after them.", "structure": {"cell": {"a": 4.253, "b": 14.464, "c": 11.062}, "sites": [["Rb", "4c", 0, 0.2578, 0.25], ["Ce", "4a", 0, 0, 0], ["Cd", "4c", 0, 0.539, 0.25], ["S", "4c", 0, 0.9367, 0.25], ["S", "8f", 0, 0.374, 0.5564]], "relaxed_in": "r²SCAN+rVV10", "starting_structure": "a calculated one from the Open Quantum Materials Database"}, "values": {"magnetic_order": "antiferromagnetic", "kind_of_order_is_decided_in_this_method": true, "net_moment_μB_per_formula_unit": 0.0, "site_moments_μB": {"Ce": [1.0, -1.0]}, "list_of_orders": [{"order": "the ground state's order (spins opposed in all of the Ce–Ce pairs at 4.25 Å, all at 5.53 Å and half at 7.54 Å)", "energy_meV_per_magnetic_atom": -0.8}, {"order": "spins opposed in all of the Ce–Ce pairs at 4.25 Å, half at 5.53 Å and half at 7.54 Å", "energy_meV_per_magnetic_atom": -0.6}, {"order": "spins opposed in none of the Ce–Ce pairs at 4.25 Å, all at 5.53 Å and all at 7.54 Å", "energy_meV_per_magnetic_atom": -0.5}, {"order": "spins opposed in none of the Ce–Ce pairs at 4.25 Å, all at 5.53 Å and none at 7.54 Å", "energy_meV_per_magnetic_atom": -0.5}, {"order": "parallel spins", "energy_meV_per_magnetic_atom": 0}]}, "ground_state": {"method": "r²SCAN+rVV10", "program": "dft", "energy_above_hull_meV_per_atom": 29}, "notes_on_the_results": {"notes": ["By their coarse meshes of k-points, the list's energies can be several meV off.", "The lowest orders that were compared lie within 1 meV per magnetic atom of each other, so in this method the crystal would order only below about 10 K, if at all, unless other pairs of spins couple more strongly.", "Spins are opposed in all of the Ce–Ce pairs at 4.25 Å and in all at 5.53 Å. The spins form alternating (112) layers, 3.3 Å apart. The pairs that S bridges at over 140° are Ce–S–Ce at 5.53 Å (143°), all opposed.", "This is the lowest state found from ten collinear starts. The list's distances and energies, per Ce, are from rougher runs with fewer k-points, on the structure relaxed from parallel spins. With the full k-points, and relaxed only where that promised a gain, this state lies 0.5 meV per Ce below parallel spins. Relaxing this order promised next to no gain, so its structure is the one to which the parallel start relaxed. The list leaves out further states, from −0.4 up.", "Beside the open 4f shell of trivalent Ce, the gap in r²SCAN+rVV10 usually opens at the 4f levels, and one of this size was typically a third of HSE06's in our tests."]}}